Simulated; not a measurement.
{"formula": "FeIr3Ga2", "space_group": "P4/mmm", "property": "magnetic moments under pressure", "method": {"name": "r²SCAN, from cells of slightly less and more volume with the shape and atoms relaxed, at 0 K", "program": "dft", "known_error": "In our tests of r²SCAN on three strongly magnetic metals, the net moment's fall with pressure was within 12% of the measured one in two of them, but three times too small in YFe₂, and in 29 crystals whose d ln m/d ln V was 1 or more, another meta-GGA found no magnetic order in half, and typically differed by a factor of two in the rest."}, "notes": ["The values leave out spin–orbit coupling.", "The remaining notes are on the crystal's structure and ground state.", "r²SCAN puts the magnetic metals Cr, Fe and Co too low in energy beside many of their compounds, so one that has been made can seem unstable, most of all where that element is among its competing phases.", "r²SCAN can give a metal moments that are too large, or that the real one lacks, and can choose the wrong order."], "values": {"log_moment_slope_with_log_volume": 0.37, "hydrostatic_bulk_modulus_GPa": 251}, "structure": {"cell": {"a": 3.02, "c": 9.028}, "sites": [["Fe", "1a", 0, 0, 0], ["Ir", "1d", 0.5, 0.5, 0.5], ["Ir", "2h", 0.5, 0.5, 0.1675], ["Ga", "2g", 0, 0, 0.3303]], "relaxed_in": "r²SCAN", "starting_structure": "a calculated one from the Alexandria database"}, "ground_state": {"method": "r²SCAN", "program": "dft", "energy_above_hull_meV_per_atom": 17, "magnetic_order": "ferromagnetic"}, "notes_on_the_results": {"notes": ["With 2% less and more volume (steps of 0.02 in ln V), and the shape and atoms relaxed, in the same magnetic order, the pressure changes by +5.26 and −4.78 GPa, which is a bulk modulus of 251 GPa. Each 1% of volume changes a by 0.33% and c by 0.35%.", "The integral of the spin density's size, which is 0.79 μB per atom, changes by −0.74% when squeezed and by +0.73% when stretched, so d ln m/d ln V is 0.37. The net moment changes by −0.016 and +0.015 μB per formula unit."]}, "run_times": {"this_property": ["r²SCAN relaxation in a fixed cell, 5 runs (6 atoms, 1,024 k-points, spin-polarised): from 9 s (3 steps) to 19 s (4 steps) on 16 vCPUs (AMD EPYC), summing to 61 s."]}}